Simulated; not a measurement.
{"formula": "ZrPdZn2", "space_group": "P2_1/m", "property": "plasma frequency and Fermi velocity", "method": {"name": "r²SCAN", "program": "The DFT code and BoltzTraP2 26.3.1", "known_error": "In our tests on 28 metals, its plasma frequencies missed the measured ones by 13% in the median and were mostly too high, most of all in the magnets Fe and FeSn, at 1.7 and 2.6 times the measured."}, "notes": ["BoltzTraP2 interpolated the bands from 1183 irreducible k-points. The sums over the Fermi surface are at 300 K, without spin–orbit coupling. The plasma frequency is Drude's, unscreened. All electrons are taken to have one mean free path λ, which isn't calculated. Correlations that make electrons heavier are left out."], "values": {"plasma_frequency_eV": 3.81, "rms_fermi_velocity_1e5_m_per_s": 3.58, "resistivity_times_mean_free_path_1e-16_ohm_m2": 13.5, "lowest_plasma_frequency_eV": 3.63, "highest_plasma_frequency_eV": 3.92, "resistivity_times_mean_free_path_along_best_axis_1e-16_ohm_m2": 12.7, "resistivity_times_mean_free_path_along_worst_axis_1e-16_ohm_m2": 14.4}, "structure": {"cell": {"a": 4.304, "b": 6.506, "c": 5.148, "beta": 114.35}, "sites": [["Zr", "2e", 0.0844, 0.25, 0.1679], ["Pd", "2e", 0.7949, 0.25, 0.5872], ["Zn", "4f", 0.3751, 0.0559, 0.749]], "relaxed_in": "r²SCAN", "starting_structure": "a calculated one from the Alexandria database"}, "ground_state": {"method": "r²SCAN", "program": "dft", "energy_above_hull_meV_per_atom": 52, "magnetic_order": "none"}, "notes_on_the_results": {"notes": ["The plasma frequency is 3.92 eV at 7° from c, 3.87 at 7° from the normal to the bc plane and 3.63 along b, with a root mean square of 3.81. On their own k-mesh, these sums have 0.71 states per eV and atom at the Fermi level.", "The resistivity times λ is 12.7 × 10⁻¹⁶ Ω m² at 5° from the normal to the ab plane, 13.3 at 5° from a and 14.4 along b, with a harmonic mean of 13.5.", "The remaining notes are on the crystal's structure and ground state.", "The crystal's structure is within 0.1 Å of space group Cmcm."]}, "run_times": {"this_property": ["r²SCAN single point with band energies, 5 runs (8 atoms, 350 k-points): from 6 s (bands at 161 k-points) to 25 s (bands at 320 k-points) on 16 vCPUs, summing to 91 s.", "BoltzTraP2, band interpolation and Boltzmann transport, 3 runs (8 atoms, 6 bands): from 4 s (161 irreducible k-points) to 7 s (1,183 irreducible k-points) on 4 vCPUs (AMD EPYC), summing to 15 s.", "Together these used 25 vCPU-minutes."]}}